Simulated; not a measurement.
{"material": "amorphous As₅₀Se₅₀", "family": "infrared chalcogenide glasses", "design": {"base": "Se", "second": "As", "second_percent": 50, "third": null, "third_percent": 0, "fourth": null, "fourth_percent": 0}, "nominal_atomic_percent": {"As": 50.0, "Se": 50.0}, "method": "One cell of this glass, which learned potentials quenched from the melt and DFT then relaxed. One cell's values scatter about the glass's. The melts were cooled under a load, which was chosen to bring six trial glasses near their measured densities. So fast a quench leaves more disorder than a real glass has, and the composition may really crystallise or unmix. VASP then calculated the cells in r²SCAN+rVV10 at one k-point, without spin. A cell counts as relaxed if no force is over 0.15 eV/Å. A learned potential proposes how the ions follow a strain or a field, and directions in which it slides are pinned. That can leave one cell's modulus a fifth too high. The moduli are Voigt's averages, an upper bound. Neighbours are counted within 0.4 Å of the sum of their covalent radii but not across four-membered rings, and their means are over the atoms. The mean bond length averages each kind of bond's median. The formation energy is from the elements' crystals and molecules, whose runs had their own cutoff and k-meshes, with no correction. The electrons' responses are plain r²SCAN's. The spectrum is of independent electrons on a finer mesh, with the empty bands raised by HSE06's shift. Tauc's line is fitted where α is 100,000 to 400,000 per cm. The index is at 1550 nm, from that spectrum alone. The index leaves out the defects' absorption, below the Tauc gap or under 0.25 eV in r²SCAN. A nearly gapless cell's index can be a fifth from the others'.", "check_against_measurements": {"summary": "Against measurements on chalcogenide films and glasses, this method's mean error, and its root-mean-square error in a change, were: density 3% low and 4% (32 cases, and 1 with no value); Young's modulus 14% low and 20% (32 cases); index 7% high and 11% (18 cases); dielectric constant κ 4% high and 24% (8 cases, and 2 with no value); Tauc gap 22% low and 29% (27 cases). Over amorphous materials of all sorts, they were 1% high and 2% for 50 bond lengths, and 1% high and 13% for 53 coordination numbers. Between like materials the Tauc gap did no better than predicting no change. There were too few cases to judge dielectric constant κ. No formation energy or thermal conductivity was compared.", "properties": {"density": {"bar": "met", "least_change_taken_as_resolved": "10%"}, "Young's modulus": {"bar": "missed, with an error in a change of 20%, against a bar of 13% and 44% for predicting no change", "least_change_taken_as_resolved": "22%"}, "refractive index": {"bar": "missed, with an error in a change of 11%, against a bar of 3.5% and 22% for predicting no change", "least_change_taken_as_resolved": "13%"}, "mean bond length": {"bar": "missed, with an error in a change of 2.7% among films, against a bar of 2% and 22% for predicting no change", "least_change_taken_as_resolved": "4%"}, "mean coordination number": {"bar": "missed, with an error in a change of 13% (15% among films), against a bar of 10% and 69% for predicting no change", "least_change_taken_as_resolved": "17%"}}, "failed": {"Tauc gap, between like materials": "an error in a change of 29%, against a bar of 9% and 24% for predicting no change"}}, "atoms_in_the_cell": {"As": 50, "Se": 50}, "density_g_per_cm3": 4.403, "youngs_modulus_gpa": 15.838, "mean_coordination": 2.5, "mean_bond_length_angstrom": 2.442, "formation_energy_ev_per_atom": -0.007, "bulk_modulus_gpa": 13.769, "shear_modulus_gpa": 6.053, "failures": [], "structure_from_the_learned_potential": {"cubic_cell_side_angstrom": 14.316, "positions_angstrom": {"As": [[3.709, 12.45, 4.333], [3.533, 5.803, 1.729], [6.069, 10.838, 10.221], [0.442, 8.758, 8.781], [10.291, 12.92, 14.165], [10.09, 3.489, 2.861], [13.063, 11.529, 9.798], [3.487, 4.707, 6.451], [11.131, 14.047, 3.692], [5.358, 12.847, 8.983], [7.163, 8.719, 12.371], [1.608, 3.767, 9.414], [11.018, 9.809, 4.481], [1.005, 12.065, 2.377], [10.246, 7.738, 7.192], [2.202, 7.577, 0.546], [3.672, 2.367, 14.161], [6.34, 10.57, 6.495], [2.874, 0.703, 8.77], [11.165, 4.237, 12.088], [6.75, 2.475, 12.898], [7.042, 2.134, 4.162], [10.001, 13.028, 10.658], [10.819, 2.512, 5.067], [1.143, 1.522, 10.305], [4.632, 1.932, 4.791], [4.181, 11.214, 7.548], [0.717, 9.849, 12.368], [8.901, 5.333, 3.997], [4.017, 9.192, 0.102], [12.975, 7.043, 0.085], [13.634, 4.593, 9.774], [5.682, 6.52, 9.076], [5.675, 4.487, 11.897], [7.679, 13.458, 11.439], [11.964, 9.52, 6.78], [3.225, 7.164, 3.806], [10.903, 7.411, 1.497], [13.754, 0.421, 8.857], [9.628, 4.431, 6.224], [9.763, 13.286, 6.9], [10.676, 1.93, 9.34], [12.09, 12.007, 2.613], [4.849, 0.229, 1.956], [12.304, 4.619, 2.822], [0.703, 4.13, 0.211], [5.163, 8.388, 6.231], [12.055, 6.665, 12.095], [7.608, 9.006, 0.531], [8.924, 5.814, 14.011]], "Se": [[12.02, 13.218, 6.465], [10.476, 0.474, 1.408], [2.578, 10.917, 13.552], [6.299, 4.226, 9.583], [1.362, 3.704, 7.01], [12.679, 9.172, 9.99], [5.096, 2.948, 6.943], [13.176, 3.056, 11.56], [1.597, 4.559, 2.443], [10.122, 10.841, 11.385], [11.116, 14.3, 12.404], [4.17, 9.615, 9.361], [2.016, 13.943, 3.517], [9.006, 13.327, 4.568], [10.158, 4.272, 9.839], [4.843, 7.977, 12.496], [1.664, 8.6, 2.643], [7.87, 13.115, 13.768], [12.621, 2.323, 7.883], [3.428, 13.273, 10.314], [14.097, 12.009, 11.968], [6.736, 6.665, 6.909], [8.471, 3.489, 14.24], [13.914, 8.167, 6.573], [13.082, 3.174, 4.586], [13.626, 13.4, 1.326], [13.813, 11.484, 4.197], [7.727, 1.531, 10.939], [14.315, 6.344, 11.36], [10.01, 9.296, 0.262], [1.142, 14.229, 7.252], [3.409, 6.193, 8.349], [9.039, 1.352, 7.683], [7.672, 10.322, 8.495], [0.736, 11.118, 8.433], [7.113, 1.012, 2.006], [3.613, 3.148, 11.884], [4.323, 0.051, 13.936], [5.071, 12.192, 2.35], [1.364, 1.816, 14.306], [9.045, 8.687, 5.307], [4.948, 14.018, 5.68], [13.427, 9.424, 14.188], [11.5, 5.91, 6.249], [12.768, 3.442, 0.765], [5.328, 8.365, 3.817], [7.246, 6.745, 1.141], [12.331, 8.23, 3.255], [6.687, 4.455, 3.625], [8.215, 6.633, 11.84]]}}, "structure_relaxed_by_dft": {"cubic_cell_side_angstrom": 14.263, "positions_angstrom": {"As": [[2.588, 12.749, 4.596], [3.526, 5.779, 1.847], [6.109, 10.785, 10.268], [0.653, 8.696, 8.44], [10.968, 12.091, 13.239], [10.176, 3.229, 3.036], [13.251, 11.505, 9.537], [3.6, 4.766, 6.551], [10.832, 14.129, 3.978], [5.537, 12.856, 9.018], [7.262, 8.564, 12.375], [1.594, 3.785, 9.444], [11.048, 9.769, 4.305], [0.718, 13.119, 1.796], [10.307, 7.713, 7.082], [2.241, 7.512, 0.561], [3.668, 2.2, 13.988], [6.584, 10.497, 6.542], [2.934, 0.785, 8.825], [11.049, 4.323, 12.016], [6.724, 2.465, 13.063], [6.819, 1.813, 4.249], [9.846, 13.029, 10.355], [10.992, 2.385, 5.254], [1.131, 1.527, 10.33], [4.433, 1.953, 4.938], [4.411, 11.259, 7.485], [0.893, 9.708, 12.205], [8.717, 5.06, 4.036], [4.071, 9.096, 0.09], [13.001, 7.0, 14.216], [13.56, 4.622, 9.708], [5.834, 6.479, 9.136], [5.656, 4.42, 11.916], [7.748, 13.381, 11.752], [12.049, 9.498, 6.604], [3.171, 7.214, 3.867], [11.024, 7.315, 1.489], [13.697, 0.449, 8.856], [9.559, 4.353, 6.254], [9.731, 13.163, 7.082], [10.676, 1.983, 9.259], [11.695, 12.451, 2.255], [4.263, 0.176, 2.049], [12.317, 4.53, 2.84], [0.751, 4.121, 0.198], [5.269, 8.366, 6.298], [11.976, 6.727, 11.965], [7.566, 8.934, 0.614], [8.943, 5.702, 14.17]], "Se": [[11.957, 13.126, 6.477], [9.849, 0.993, 2.021], [2.652, 10.823, 13.481], [6.375, 4.153, 9.641], [1.423, 3.808, 7.028], [12.931, 9.12, 9.781], [5.151, 2.936, 7.025], [13.032, 3.099, 11.526], [1.521, 4.538, 2.472], [10.313, 10.838, 11.256], [11.398, 14.043, 11.885], [4.223, 9.657, 9.322], [1.292, 0.296, 3.683], [8.819, 13.142, 4.82], [10.081, 4.291, 9.725], [4.892, 7.95, 12.381], [1.762, 8.724, 2.592], [8.674, 12.782, 13.879], [12.647, 2.395, 7.842], [3.538, 13.244, 10.284], [0.071, 11.908, 11.726], [6.838, 6.609, 6.933], [8.47, 3.391, 0.195], [13.958, 8.084, 6.283], [13.21, 3.06, 4.504], [12.897, 14.253, 1.189], [13.715, 11.484, 3.089], [7.985, 1.499, 11.292], [0.003, 6.373, 11.263], [9.971, 9.288, 0.535], [1.187, 14.255, 7.293], [3.534, 6.209, 8.481], [9.017, 1.353, 7.626], [7.765, 10.119, 8.622], [0.865, 11.075, 8.059], [6.643, 0.514, 2.214], [3.765, 2.854, 11.68], [4.163, 14.104, 13.925], [3.883, 12.139, 2.63], [1.307, 1.781, 14.187], [9.105, 8.583, 5.162], [4.248, 13.981, 5.872], [13.438, 9.385, 13.942], [11.44, 5.841, 6.079], [12.694, 3.573, 0.641], [5.361, 8.261, 3.894], [7.213, 6.693, 1.272], [12.475, 8.197, 3.191], [6.565, 4.122, 3.542], [8.219, 6.405, 11.95]]}}, "run_times": ["melt and quench on a learned NEP in LAMMPS, and an anneal on PET-MAD-S 1.6, 6 runs (100 atoms): 823 to 1,149 s each on 4 vCPUs (AMD EPYC, Intel Xeon).", "r²SCAN+rVV10 relaxation in VASP, 6 runs (100 atoms): 485 to 2,136 s each on 16 vCPUs (AMD EPYC, Intel Xeon).", "r²SCAN response to a field in VASP, with no result, 2 runs: 115 to 6,590 s each on 16 vCPUs (AMD EPYC).", "r²SCAN+rVV10 elastic constants in VASP, 6 runs (100 atoms): 748 to 1,583 s each on 16 vCPUs (AMD EPYC, Intel Xeon).", "HSE06 levels in VASP, 4 runs (100 atoms): 157 to 289 s each on 16 vCPUs (AMD EPYC, Intel Xeon).", "r²SCAN optical spectrum in VASP, 4 runs (100 atoms): 380 to 680 s each on 16 vCPUs (AMD EPYC, Intel Xeon).", "r²SCAN response to a field in VASP, 2 runs (100 atoms): 2,269 to 2,383 s each on 16 vCPUs (AMD EPYC).", "r²SCAN+rVV10 force constants in VASP, 2 runs (100 atoms): 287 to 697 s each on 16 vCPUs (AMD EPYC)."]}